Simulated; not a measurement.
{"formula": "BiB2O4F", "space_group": "P3_2", "property": "point defect", "of": {"defect": "O on F's site"}, "method": {"name": "r²SCAN supercell at one k-point, searched from several starting structures in PBEsol, corrected for its size, and set against HSE06's band edges", "program": "VASP 6.6.1, with our DFT code for the band edges and the permittivity, and pydefect 0.10.1 for the correction", "known_error": "This sort of defect wasn't checked systematically, but donors' levels deeper than 0.1 eV were 0.4 eV from measured ones on average, and anion vacancies' 0.6 eV; formation energies were 0.5 eV off for Schottky and Frenkel pairs, nearly all in halides, and a like calculation of neutral oxygen vacancies was 0.8 eV off."}, "notes": ["The remaining notes are on the crystal's structure and ground state.", "With spin–orbit coupling a gap in r²SCAN is usually too narrow, so it needn't be nearer the real one than the gap without."], "structure": {"cell": {"a": 6.722, "c": 6.47}, "sites": [["Bi", "3a", 0.0393, 0.4331, 0], ["B", "3a", 0.017, 0.3965, 0.4506], ["B", "3a", 0.0237, 0.9035, 0.0018], ["O", "3a", 0.0375, 0.0946, 0.886], ["O", "3a", 0.149, 0.5914, 0.3149], ["O", "3a", 0.1529, 0.3528, 0.6007], ["O", "3a", 0.3108, 0.1089, 0.6404], ["F", "3a", 0.5763, 0.1445, 0.9025]], "relaxed_in": "r²SCAN", "starting_structure": "a measured one from the Crystallography Open Database"}, "values": {"host_band_gap_eV": 5.95, "stable_charges": null, "transition_levels": [{"charges": "+3/+2", "above_valence_band_eV": null, "below_conduction_band_eV": null}, {"charges": "+2/+1", "above_valence_band_eV": null, "below_conduction_band_eV": null}, {"charges": "+1/0", "above_valence_band_eV": null, "below_conduction_band_eV": null}, {"charges": "0/-1", "above_valence_band_eV": 1.67, "below_conduction_band_eV": 4.29}], "formation_energy_with_fermi_level_at_valence_band_top_eV": {"+3": null, "+2": null, "+1": null, "0": 1.53, "-1": 3.2}, "formation_energy_with_fermi_level_in_mid_gap_eV": 0.22, "growth_for_these_energies": {"favours_the_defect": "most", "chemical_potentials_from_elements_at_0_K_eV": {"O": -1.1, "F": -2.99}, "in_equilibrium_with": ["O₂ gas at 1000 K and 1 bar", "solid BiB₃O₆ from the Materials Project", "solid Bi₃B₅O₁₂ from the Materials Project"]}, "opposite_growth": {"chemical_potentials_from_elements_at_0_K_eV": {"O": -2.76, "F": -3.48}, "in_equilibrium_with": ["elemental Bi", "solid BiF₃ from the Materials Project", "solid B₂O₃ from the Materials Project"], "adds_to_formation_energy_eV": 1.17}, "unpaired_electrons": {"+3": 0, "+2": 1, "+1": null, "0": 1, "-1": 0}, "capture_of_a_carrier": {"charge_before": 0, "captures": "electron", "zero_phonon_line_eV": 4.28, "relaxation_energy_eV": null, "mean_phonon_energy_meV": null, "huang_rhys_factor": null, "classical_barrier_to_nonradiative_capture_eV": null, "emission_peak_if_radiative_eV": null, "emission_width_at_300_K_eV": null}}, "ground_state": {"method": "r²SCAN", "program": "our DFT code", "energy_above_hull_meV_per_atom": 0, "magnetic_order": "none"}, "notes_on_the_results": {"notes": ["Charges from +3 to −1 were calculated, in a supercell of 72 atoms whose images lie 9.3 Å apart. There, at one mean-value k-point, away from Γ, VASP relaxed about 29 defect structures with PBEsol, and then, with r²SCAN, the best at each charge that the defect held. A relaxation stops, often at its first step in the second functional, once it is predicted to gain under 4 meV more in the first or 8 meV in the second, and that gain is counted. One that runs out of steps may have up to 50 meV left. The size correction (after Kumagai and Oba) uses a static permittivity of 12.3 to 14.9 by axis.", "Aligned by the mean electrostatic potential, HSE06's valence-band top lies 0.77 eV below r²SCAN's, and its conduction-band bottom 0.26 eV above r²SCAN's, whose gap is 4.92 eV with the supercell's settings. These values leave out spin–orbit coupling, which narrows the ground state's gap by 0.91 eV. Unless it is said below, a deep level stays put while those edges move, so its depth changes by that edge's shift.", "At a charge of −1, it has 1 B at 1.42 Å, where F had 1 B at 1.44 Å, and lies 0.3 Å off the site. At a charge of 0, with one unpaired electron and 75% of the atoms' spin on one O, it has 1 B at 1.45 Å, where F had 1 B at 1.44 Å. At a charge of +1, it has 1 O at 1.46 Å, where F had 1 B at 1.44 Å (of which 1 B is now 3.75 Å away), and lies 2.0 Å off the site. At a charge of +2, with one unpaired electron and 87% of the atoms' spin on two O, it has 1 O at 1.35 Å, where F had 1 B at 1.44 Å (of which 1 B is now 2.72 Å away), and lies 1.7 Å off the site. At a charge of +3, it has 1 O at 1.31 Å, where F had 1 B at 1.44 Å (of which 1 B is now 2.76 Å away), and lies 1.7 Å off the site, and one O atom has moved 1.2 Å towards the defect's site.", "At a charge of 0 the defect can capture an electron from the conduction-band bottom, which frees 4.28 eV. The energy that the atoms then give to phonons is too sensitive to the small forces that were left on the initial structure, so it isn't given, and nor is what follows from it. Any error in HSE06's gap passes into these energies. The electron is taken from its band's edge, though by this method it first traps itself in this crystal, by 1.07 eV, which would lower the zero-phonon line by as much.", "Where this defect's charge is +3 or +2, an atom has left its site, or a carrier lies some way off, so the defect has no clear centre. The size correction's point charge is then put at whichever of several places, among the defect's parts, makes the correction largest. One point charge describes so extended a defect only roughly, so those energies and their levels are less sure.", "F₂ and O₂ are taken as no richer than at 1000 K and 1 bar, and all else is at 0 K. With the Fermi level near enough to the valence-band top, or less than 2.75 eV below the conduction-band bottom, its energy is below zero, so it would form until it had pushed the Fermi level back.", "By this method, the last hole at a charge of +3, +2 and +1 is bound hardly more deeply, if at all, than one that traps itself in the perfect crystal, which gains 0.90 eV with its self-interaction avoided. So it may belong or pass to the host, and those charges may not be stable. At a charge of +1 it has moved so far that it is really an interstitial beside a vacancy. Only the nearest neighbours are listed, so longer bonds may be left out. In such a compound of Bi, HSE06's gap may be too wide as well as too narrow, and the levels' depths err with it. The edges' error also passes into the formation energies of charged states, and of those with a shallow or localised carrier.", "At positive charges the search also started with this O bonded to a neighbouring atom. Where that left a charge with several likely forms, r²SCAN relaxed each, and chose among them. A lower form that none of the starts leads to isn't ruled out.", "With two or more holes, this defect may have a lower structure than the search found, since the atoms around it can then bond or move in more ways than were tried. So the values that this is likeliest to change aren't given, and the others are for the structures that were found.", "The remaining notes are on the crystal's structure and ground state.", "Without spin–orbit coupling, a wide gap in r²SCAN of an oxide of Bi is typically within about 10% of the measured edge of absorption."]}, "run_times": {"this_property": ["Our DFT code, r²SCAN single point (24 atoms, 4×4×4 k-mesh): 18 s on 4 vCPUs (AMD EPYC).", "Our DFT code, HSE06 single point with band energies (24 atoms, 3×3×3 k-mesh, bands at 4 k-points): 93 s on 16 vCPUs (AMD EPYC).", "Our DFT code, r²SCAN single point with band energies (24 atoms, 96 k-points, bands at 4 k-points): 23 s on 4 vCPUs (AMD EPYC).", "Our DFT code, r²SCAN DFPT Γ-point phonons, permittivity and Born charges with their ground state (24 atoms, 4×4×4 k-mesh, further k-points of its own for the field's response): 48 s on 16 vCPUs (AMD EPYC).", "pydefect, finite-size charge corrections, 31 runs: 2 to 7 s each on 4 vCPUs, summing to 98 s.", "Its runs, timed or not, include those on the perfect crystal, and any on an element, but not those behind its hull of competing phases."]}}